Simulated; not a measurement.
{"formula": "Ca3WO6", "space_group": "R-3", "property": "surface energy and band edges", "of": {"face": "(1 0 -1 1)", "terminations": ["half a plane of O, with O at 0.92 Å and Ca at 1.01 Å beneath it as cut", "half a plane of O, with Ca at 0.19 Å, O at 0.41 Å and CaO2 at 1.41 Å beneath it as cut"]}, "method": {"name": "r²SCAN on a slab", "program": "dft"}, "notes": ["The cut leaves half of one plane on each side, and a face that ends in a whole plane can have very different values.", "The cut breaks 12.9 Ca–O (2.29 to 2.44 Å) and 3.5 W–O (1.93 Å) bonds per nm², for the two new faces together.", "The slab's two sides differ, so its energy and stress are their means, and any pair of numbers is in the order of the terminations.", "The slab is bare and stoichiometric. A learned potential (PET-OMat) chose its cut.", "The values leave out spin–orbit coupling.", "The remaining notes are on the crystal's structure and ground state.", "In a wide-gap oxide of Ti, V, Nb, Ta, Mo or W, the gap in r²SCAN is typically 0 to 15% below the measured edge of absorption, by our tests."], "caution": "Some of these results are doubtful; see the notes after them.", "values": {"mean_surface_energy_J_per_m2": null, "ionisation_energy_eV": null, "electron_affinity_eV": null}, "structure": {"cell": {"a": 9.358, "c": 10.968}, "sites": [["Ca", "18f", 0.0415, 0.2697, 0.2057], ["W", "3a", 0, 0, 0], ["W", "3b", 0, 0, 0.5], ["O", "18f", 0.0261, 0.1773, 0.896], ["O", "18f", 0.0275, 0.1852, 0.4039]], "relaxed_in": "r²SCAN", "starting_structure": "a calculated one from the Alexandria database", "slab": {"atoms": 120, "thickness_A": 19.6, "surface_cell": {"a": 9.09, "b": 9.36, "gamma": 90.0}}}, "ground_state": {"method": "r²SCAN", "program": "dft", "energy_above_hull_meV_per_atom": 0, "magnetic_order": "none"}, "notes_on_the_results": {"notes": ["As cut, the slab has an electric field inside, from a polar cut or from charge that passes between its sides, and it wasn't relaxed. Another termination of this face needn't have one. Such a field tilts a slab's levels, and makes its energy depend on its thickness. So its figures are unreliable, and none is given as a value."], "on_the_method": {"known_error": "None applies, since it gives no value."}}, "run_times": {"this_property": ["The learned potential PET-OMat, first guess at the structure, which DFT may not use (20 atoms): 11 s on 4 vCPUs (AMD EPYC).", "The learned potential PET-OMat, screening and relaxations of candidate slabs, 4 runs (at most 128 atoms): from 2.7 min (1 face) to 12 min (14 faces) on 16 vCPUs, summing to 20 min.", "r²SCAN relaxation in a fixed cell, 6 runs (cell with vacuum): from 23 s (60 atoms, 6 k-points, 6 steps) to 98 s (180 atoms, 3 k-points, 6 steps) on 16 vCPUs (AMD EPYC), summing to 5.9 min.", "r²SCAN single point, 19 runs: from 11 s (40 atoms, 36 k-points) to 8.7 min (120 atoms, 36 k-points, cell with vacuum) on 16 vCPUs (AMD EPYC), summing to 36 min.", "r²SCAN single point, 4 runs (20 atoms): from 10 s (4×4×4 k-mesh) to 25 s (72 k-points) on 4 vCPUs (AMD EPYC), summing to 67 s.", "r²SCAN single point with band energies, 3 runs (cell with vacuum): from 94 s (100 atoms, 12 k-points, bands at 17 k-points) to 3.7 min (180 atoms, 4 k-points, bands at 11 k-points) on 16 vCPUs (AMD EPYC), summing to 8.0 min.", "r²SCAN single point with band energies, 2 runs (20 atoms, bands at 1 k-point): 7 s (3×3×3 k-mesh) and 10 s (32 k-points) on 4 vCPUs (AMD EPYC).", "HSE06 single point with band energies (20 atoms, 3×3×3 k-mesh, bands at 2 k-points): 20 s on 16 vCPUs (AMD EPYC).", "HSE06 single point, 3 runs (cell with vacuum): from 60 s (60 atoms, 4 k-points) to 2.9 min (120 atoms, 2 k-points) on 16 vCPUs (AMD EPYC), summing to 5.0 min.", "Together these used 20 vCPU-hours.", "These runs were for 6 cuts of its faces together."]}}